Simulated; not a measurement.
{"formula": "GaAl3O6", "space_group": "P-1", "property": "point defect", "of": {"defect": "Ni on Ga's site"}, "method": {"name": "r²SCAN supercell at one k-point, searched from several starting structures in PBEsol, corrected for its size, and set against HSE06's band edges", "program": "VASP 6.6.1, with our DFT code for the band edges and the permittivity, and pydefect 0.10.1 for the correction", "known_error": "Twenty-nine levels of Ti to Cu, nearly all in tetrahedral semiconductors, were 0.2 eV from measured ones on average, but both in gaps of over 3.5 eV were 0.8 too high; formation energies were 0.5 eV off for Schottky and Frenkel pairs, nearly all in halides, and a like calculation of neutral oxygen vacancies was 0.8 eV off."}, "notes": ["Charges from +1 to −3 were calculated, in a supercell of 120 atoms whose images lie 10.2 Å apart. There, at one mean-value k-point, away from Γ, VASP relaxed 37 defect structures with PBEsol, and then, with r²SCAN, the best at each charge that the defect held. A relaxation stops, often at its first step in the second functional, once it is predicted to gain under 4 meV more in the first or 8 meV in the second, and that gain is counted. One that runs out of steps may have up to 50 meV left. The size correction (after Kumagai and Oba) uses a static permittivity of 8.2 to 9.6 by axis.", "Only the nearest neighbours are listed, so longer bonds may be left out.", "The remaining notes are on the crystal's structure and ground state.", "The gap in r²SCAN is typically 20 to 30% too narrow, by our tests."], "caution": "Some of these results are doubtful; see the notes after them.", "values": {"stable_charges": null, "transition_levels": null, "formation_energy_with_fermi_level_at_valence_band_top_eV": null, "formation_energy_with_fermi_level_in_mid_gap_eV": null}, "structure": {"cell": {"a": 5.67, "b": 5.864, "c": 6.13, "alpha": 76.17, "beta": 76.28, "gamma": 89.99}, "sites": [["Ga", "2i", 0.2041, 0.2051, 0.181], ["Al", "2i", 0.2035, 0.7043, 0.1822], ["Al", "2i", 0.3173, 0.0799, 0.6822], ["Al", "2i", 0.3179, 0.579, 0.6813], ["O", "2i", 0.1093, 0.3299, 0.6803], ["O", "2i", 0.1165, 0.8329, 0.6678], ["O", "2i", 0.2577, 0.5078, 0.003], ["O", "2i", 0.2586, 0.9907, 0.0034], ["O", "2i", 0.433, 0.6613, 0.3453], ["O", "2i", 0.4389, 0.1643, 0.3518]], "relaxed_in": "r²SCAN", "starting_structure": "an ordered model of a disordered alloy, made by putting other elements into a structure from the Materials Project or the Crystallography Open Database and relaxing it with the learned potential PET-OMat"}, "ground_state": {"method": "r²SCAN", "program": "our DFT code", "energy_above_hull_meV_per_atom": 12, "magnetic_order": "none"}, "notes_on_the_results": {"notes": ["The band edges are HSE06's, by our DFT code, 5.8 eV apart. Aligned by the mean electrostatic potential, HSE06's valence-band top lies 0.90 eV below r²SCAN's, and its conduction-band bottom 0.22 eV above r²SCAN's, whose gap is 4.64 eV with the supercell's settings. Unless it is said below, a deep level stays put while those edges move, so its depth changes by that edge's shift.", "The defect's levels aren't settled, since at a charge of −3 a run didn't finish or didn't settle.", "The study goes on without counting those runs of the defect, so none of the numbers below is settled. As the Fermi level rises through the gap, the defect's charge goes from +1 to 0, then −1. (+1/0) lies 0.82 eV above the valence-band top and 4.94 eV below the conduction-band bottom. (0/−1) lies 2.79 eV above the valence-band top and 2.97 eV below the conduction-band bottom.", "At a charge of −1, with two unpaired electrons and 88% of the atoms' spin on one Ni, it has 4 O at 1.86 to 1.94 Å, where Ga had 4 O at 1.82 to 1.86 Å. At a charge of 0, with three unpaired electrons and 69% of the atoms' spin on one Ni, it has 4 O at 1.81 to 1.87 Å, where Ga had 4 O at 1.82 to 1.86 Å. At a charge of +1, with four unpaired electrons and 53% of the atoms' spin on one Ni, it has 4 O at 1.78 to 1.84 Å, where Ga had 4 O at 1.82 to 1.86 Å.", "Formation energy, not settled: 1.32 eV with the Fermi level in mid-gap (0.59 eV at the valence-band top and −1.56 eV at the conduction-band bottom), under the conditions of growth that favour the defect most, with chemical potentials, counted from the elements at 0 K, of −1.52 eV for Ni and −3.57 eV for Ga, in equilibrium with O₂ gas at 1000 K and 1 bar, solid Al₂O₃ from the Materials Project and solid NiGa₂O₄ from OQMD. Where the energy is below zero, the defect would form until it had moved the Fermi level. These energies put the crystal 12 meV per atom above its competing phases of other formulas, which is within the functional's error, so it is taken as level with them, which narrows the chemical potentials' range or fixes them.", "At a charge of 0 the defect can capture an electron from the conduction-band bottom, which frees 2.97 eV. Its luminescence isn't settled, since its levels aren't, so these numbers are only for information. The atoms then move, by 1.3 amu^½ Å in mass-weighted distance, and give 1.02 eV to phonons, so the emission peaks at 1.95 eV. Of that relaxation, 0.38 eV is the correction for the cell's size, mostly for the ions' polarisation beyond it. The motion and its forces are only those within the cell. By the forces that set off that motion, the phonons' mean energy is 90 meV, and so the Huang–Rhys factor is 11. That makes the band 0.71 eV wide at half its height in the cold, and 0.73 eV at 300 K. The two states' parabolas cross 0.94 eV up, which is the classical barrier to capture without light. Any error in HSE06's gap passes into these energies.", "At a charge of −3 at least one starting structure didn't settle, or rearranged the whole cell, and is left out. Where Ni has a partly filled d or f shell, its levels are less sure, since r²SCAN misplaces such a shell."]}, "run_times": {"this_property": ["Our DFT code, r²SCAN single point (20 atoms, 48 k-points): 9 s on 4 vCPUs (Intel Xeon 6975P-C).", "Our DFT code, HSE06 single point with band energies (20 atoms, 36 k-points, bands at 6 k-points): 82 s on 16 vCPUs (AMD EPYC).", "Our DFT code, r²SCAN single point with band energies (20 atoms, 100 k-points, bands at 4 k-points): 10 s on 4 vCPUs (AMD EPYC 9R45).", "Our DFT code, r²SCAN DFPT Γ-point phonons, permittivity and Born charges with their ground state (20 atoms, 48 k-points, further k-points of its own for the field's response): 4 s on one H100 GPU.", "pydefect, finite-size charge corrections, 38 runs: 2 to 3 s each on 4 vCPUs, summing to 93 s.", "Its runs, timed or not, include those on the perfect crystal, and any on an element, but not those behind its hull of competing phases."]}}